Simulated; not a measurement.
{"formula": "RuPSe", "space_group": "P2_1/c", "property": "point defect", "of": {"defect": "F on Se's site"}, "method": {"name": "HSE06 supercell at one k-point, with the atoms held where r²SCAN left them after a search in PBEsol, and corrected for its size", "program": "VASP 6.6.1, with our DFT code for the band gap and the permittivities, and pydefect 0.10.1 for the correction"}, "notes": ["Charges from +1 to −1 were calculated, in a supercell of 72 atoms whose images lie 11.2 Å apart. There, at one mean-value k-point, away from Γ, VASP relaxed ten defect structures with PBEsol, and then, with r²SCAN, the best at each charge that the defect held. A relaxation stops, often at its first step in the second functional, once it is predicted to gain under 4 meV more in the first or 8 meV in the second, and that gain is counted. One that runs out of steps may have up to 50 meV left. The size correction (after Kumagai and Oba) uses a static permittivity of 26 to 27 by axis.", "Only the nearest neighbours are listed, so longer bonds may be left out."], "caution": "The crystal's structure or ground state is in some doubt; see the notes after the results.", "values": {"host_band_gap_eV": 0.82, "stable_charges": [1, 0, -1], "transition_levels": [{"charges": "+1/0", "above_valence_band_eV": 0.14, "below_conduction_band_eV": 0.68}, {"charges": "0/-1", "above_valence_band_eV": 0.56, "below_conduction_band_eV": 0.26}]}, "structure": {"cell": {"a": 5.937, "b": 5.948, "c": 6.016, "beta": 112.01}, "sites": [["Ru", "4e", 0.2355, 0.0098, 0.2102], ["P", "4e", 0.3553, 0.1282, 0.6203], ["Se", "4e", 0.1657, 0.6234, 0.308]], "relaxed_in": "r²SCAN", "starting_structure": "a calculated one from the Materials Project"}, "ground_state": {"method": "r²SCAN", "program": "our DFT code", "energy_above_hull_meV_per_atom": 157, "magnetic_order": "none"}, "notes_on_the_results": {"notes": ["VASP then ran HSE06 on three of the defect's structures and on the perfect cell, with the atoms held. Those are the states that were stable in r²SCAN or might become so, and the hybrid hasn't tested any other charge. The valence-band top is the perfect cell's highest level, moved by r²SCAN's step from its k-point to the true top, and the gap of 0.8 eV is HSE06's by our DFT code.", "As the Fermi level rises through the gap, the defect's charge goes from +1 to 0, then −1. (+1/0) lies 0.14 eV above the valence-band top and 0.68 eV below the conduction-band bottom. (0/−1) lies 0.56 eV above the valence-band top and 0.26 eV below the conduction-band bottom.", "Counting from the valence-band top, the study from r²SCAN's energies, in the same gap, has (+1/0) at 0.32 eV; (0/−1) at 0.67 eV.", "At a charge of +1, it has 3 Ru at 2.25 to 2.49 Å, where Se had 1 P at 2.40 Å and 3 Ru at 2.44 Å (of which 1 P is now 2.81 Å away), and lies 0.3 Å off the site. At a charge of 0, with one unpaired electron and 74% of the atoms' spin on two Ru, it has 3 Ru at 2.32 to 2.42 Å, where Se had 1 P at 2.40 Å and 3 Ru at 2.44 Å (of which 1 P is now 2.86 Å away), and lies 0.3 Å off the site. At a charge of −1, it has 3 Ru at 2.34 to 2.52 Å and 1 P at 2.80 Å, where Se had 1 P at 2.40 Å and 3 Ru at 2.44 Å, and lies 0.3 Å off the site.", "The remaining notes are on the crystal's structure and ground state.", "The crystal lies 157 meV per atom above another structure of this formula, one from our own calculations in space group P2_1/c too but with its atoms arranged differently.", "In r²SCAN, a gap as narrow as this crystal's is often half the real one, or less."], "on_the_method": {"known_error": "Twenty donors' levels were 0.13 eV from measured ones on average, but the eight deeper than 0.1 eV were 0.3 off and the worst 1.2."}}, "run_times": {"this_property": ["Our DFT code, r²SCAN single point (12 atoms, 48 k-points): 6 s on 4 vCPUs (Intel Xeon 6975P-C).", "Our DFT code, HSE06 single point with band energies (12 atoms, 80 k-points, bands at 3 k-points): 2.1 min on 16 vCPUs (AMD EPYC).", "Our DFT code, HSE06 single point (12 atoms, 80 k-points): 64 s on 16 vCPUs (AMD EPYC).", "Our DFT code, r²SCAN single point with band energies (12 atoms, 96 k-points, bands at 4 k-points): 13 s on 4 vCPUs (AMD EPYC).", "Our DFT code, r²SCAN DFPT Γ-point phonons, permittivity and Born charges with their ground state (12 atoms, 120 k-points, further k-points of its own for the field's response): 1.9 min on 16 vCPUs (AMD EPYC).", "pydefect, finite-size charge corrections, 12 runs: 2 to 3 s each on 4 vCPUs, summing to 25 s.", "Its runs, timed or not, include those on the perfect crystal, and the semilocal search for the defect's structures."]}}